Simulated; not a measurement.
{"formula": "Ba4As2O", "space_group": "Cmce", "property": "orbital make-up of the electronic states", "method": {"name": "r²SCAN+rVV10, with Löwdin's projections of the states", "program": "our DFT code", "known_error": "In our tests on 61 crystals, our DFT code and VASP agreed within 0.05 eV on a centre and 1 point on a share nine times in ten, but another choice of orbitals often changes a share by 10 to 60% of itself, and typically moves a centre by 0.1 eV, or by 0.3 for an early metal's d and 0.7 for a metal's p."}, "notes": ["Our DFT code projects the states on free atoms' orbitals, made orthogonal by Löwdin's method, and our own script averages over energy, so counts and shares are approximate.", "A shell's centre is the mean energy of the middle 80% of its filled states, over all its element's atoms, and its marks are the means around their 10% and 90% points. Its count includes its share of the bonds, so a formally empty shell has one too.", "What a shell has below the lowest energy that is counted, as in the 2s bands of N, O and F, is left out, so its count can be short.", "Energies are from the valence-band top, and states are counted down to −12 eV, or −17 for Ba 5p and As 4s. A shell may have gaps between its marks, so its centre is a mean and needn't be a level. Weight in a distant band can pull a mark far out, and the centre too.", "The shares of the highest filled and the lowest empty state are means over any states that are degenerate with them. Those within 0.3 eV can differ, since a flatter band nearby can outweigh that state.", "The rest of the states lies in shells that aren't named, such as most elements' outer s, or in no orbital, as between the atoms. Most metals' empty p shells aren't projected on, so their neighbours' counts and shares take in part of that weight.", "The empty d shell of Ba is projected on for the shares, and not for the counts.", "The d shell of Ba is wide enough to take in part of the neighbours' states, so its weight in the filled states can be too high.", "These states are calculated without spin–orbit coupling, which would split Ba 5p."], "caution": "The crystal's structure or ground state is in some doubt; see the notes after the results.", "values": {"filled_shells": {"Ba 5p": {"electrons_per_atom": 5.9, "centre_eV": -13.1, "lower_mark_eV": -13.6, "upper_mark_eV": -12.2}, "As 4s": {"electrons_per_atom": 1.8, "centre_eV": -8.79, "lower_mark_eV": -9.4, "upper_mark_eV": -8.7}, "As 4p": {"electrons_per_atom": 4.9, "centre_eV": -0.83, "lower_mark_eV": -1.4, "upper_mark_eV": -0.3}, "O 2p": {"electrons_per_atom": 5.3, "centre_eV": -2.7, "lower_mark_eV": -3.3, "upper_mark_eV": -1.8}}, "shares_within_0.3_eV_of_the_valence_band_top_percent": {"As 4p": 79, "Ba 5d": 14, "O 2p": 1, "the rest": 6}, "shares_within_0.3_eV_of_the_conduction_band_bottom_percent": {"Ba 5d": 90, "As 4p": 5, "the rest": 4}, "shares_of_the_highest_filled_state_percent": {"As 4p": 93, "Ba 5d": 1, "the rest": 6}, "shares_of_the_lowest_empty_state_percent": {"Ba 5d": 95, "As 4p": 1, "the rest": 4}}, "structure": {"cell": {"a": 7.223, "b": 17.069, "c": 7.389}, "sites": [["Ba", "8e", 0.25, 0.0121, 0.25], ["Ba", "8f", 0, 0.1748, 0.9598], ["As", "8f", 0, 0.1357, 0.5145], ["O", "4a", 0, 0, 0]], "relaxed_in": "r²SCAN+rVV10", "starting_structure": "a calculated one from the Alexandria database"}, "ground_state": {"method": "r²SCAN+rVV10", "program": "our DFT code", "energy_above_hull_meV_per_atom": 0, "magnetic_order": "none"}, "notes_on_the_results": {"notes": ["The highest energy at which Ba 5p holds most of the states is −12.04 eV, and the next band begins 2.85 eV above that.", "The remaining notes are on the crystal's structure and ground state.", "At its size, the gap in r²SCAN+rVV10 is typically 20 to 40% too narrow, by our tests, and can be under half the real one."]}, "run_times": {"this_property": ["Our DFT code, r²SCAN+rVV10 single point with density of states, 2 runs (14 atoms, 4×4×4 k-mesh, 648-point k-mesh for the density of states): 41 s each on 16 vCPUs (AMD EPYC).", "Of these, the runs added for the analysis of the shells (methods run: r²SCAN+rVV10) used 11 vCPU-minutes.", "Of these, the runs added for the analysis of the band edges (methods run: r²SCAN+rVV10) used 11 vCPU-minutes.", "A calculation may also rest on runs that weren't added for it."]}}